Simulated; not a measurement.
{"step": "Al(N(CH3)2)2* → Al(N(CH3)2)* + N(CH3)2*", "covered_by": "Al*, 13 in the cell, or 14.3 a nm²", "face": "CoAl(110)", "about": "Part of a network of reactions for the thermal atomic layer deposition of CoAl on itself. The slab was cut from the crystal at rev-vdW-DF2's lattice (a = 2.839 Å), and is 6.2 Å thick, with its lowest 50% of atoms held and Al and Co outermost. It's the face that NiAl and RhAl have lowest in rev-vdW-DF2, and its surface energy is 5% above that of CoAl's own lowest, (210), at the middle of the film's range of chemical potentials. In rev-vdW-DF2's tests of this slab with Cl, CO and an adatom, a finer k-mesh than the energies' moved an energy of adsorption by up to 0.02 eV (0.8%), a wider cell (where the site was the same) by 0.006 eV (0.3%), and more held layers by 0.04 eV (1.9%), where the percentages are of those energies' mean size. The clean slab has no moment in rev-vdW-DF2, but r²SCAN+rVV10 has a magnetic state that is 41 meV an atom lower, which isn't used.", "method": "Plane-wave PAW DFT in our DFT code. rev-vdW-DF2 made the structures and vibrations, from starts that learned potentials proposed, and r²SCAN+rVV10, optB88-vdW and RPBE are single points on those structures. optB88-vdW is close kin to rev-vdW-DF2, so their agreement shows little. RPBE has no dispersion, so it binds large fragments too weakly, to the slab and to each other. A star marks what is adsorbed. Energies are electronic, with no zero-point energy unless they say so. PET-MAD ran with D3 dispersion. The slab is Al32Co32, with its lowest 32 atoms held, in a cell of 0.91 nm² by 27.5 Å, with a dipole correction. Its k-mesh is 2×2 shifted for structures and 3×3 shifted for energies, which are extrapolated from a Gaussian smearing of 0.2 eV. Each energy had a search for lower electronic states. rev-vdW-DF2's also tested for a magnet, and the other methods have spin only where it found one. In a bond or a structure the slab's atoms are marked (s) and the layer's (l), and z is from the slab's highest atom under the layer alone. Atoms count as bonded within 1.22 times the sum of their covalent radii plus 0.1 Å, and hollows of different stacking aren't told apart. Wavenumbers are with the slab held still, so by the reduced mass the stretch of a bond to one of its atoms is too low, by up to about half where that atom is much the lighter. The layer is held still too, so the stretch of a heavy atom's bond to one of its light atoms can be several times too low. The layer serves as the surface. Its atoms stay near their places in the lowest arrangement found in which all touch the slab, and none of the slab's moves by over about 1.8 Å. Each energy is taken against that layer alone. Whatever the equation names is added to the whole layer. Whether such a layer would form, or last at a process's temperature, isn't tested here. Each reactant and product is at its lowest found, in a cell of its own with the whole layer.", "the_layer_alone_in_rev-vdW-DF2": {"copies_by_their_bonds": {"Al to 2 Al and 2 Co": 8, "Al to 2 Al": 3, "no bond to the slab": 2}, "contacts_of_bonding_length_between_copies": {"Al–Al": 30}}, "search": "The learned potential PET-MAD began 18 scans and 40 guesses with the bonds half made, and refined the lowest.", "known_errors": ["Against 15 barriers of small molecules on Ru, Rh, Ir and NiAl, derived from measurements (three are those of functionals that match molecular beams, one of them RPBE), the mean absolute error was 0.41 eV (46% of the mean size) in rev-vdW-DF2, 0.50 (55%) in r²SCAN+rVV10, 0.35 (39%) in optB88-vdW and 0.16 (18%) in RPBE. On average rev-vdW-DF2 put the 7 from the gas 0.56 eV (77%) too low, the 5 splittings on the surface 0.29 eV (31%) too low and the 3 recombinations 0.28 eV (22%) too high. In rev-vdW-DF2, 29 differences between them of over 0.2 eV (0.87 on average) were 58% off, and 86% had the right sign. So rev-vdW-DF2 missed our pass mark (0.2 eV and 25%, with differences under 50% off and 85% right in sign). RPBE met it. Trends between faces are barely tested. No measured case had a halogen, a precursor or a large ligand, or was on Mo or a silicide.", "In all 26 whole reactions that were checked against tabulated enthalpies (of metal halides, carbonyls and RuO₄), all four methods put the way from the gaseous precursor to the film too far uphill, by a mean 1.6 to 1.9 eV a molecule (47% to 57% of the mean size). Their spread doesn't show this error, and how it's shared among the steps is unknown.", "That check is of clean faces. Among spectators only two values were checked, water's binding among O on Ru and CO's barrier to burning among O on Rh (with 0.44 of a layer, against the measured 0.5), and the mean absolute error was 0.18 eV (20% of the mean size) in rev-vdW-DF2, 0.33 (37%) in r²SCAN+rVV10, 0.18 (21%) in optB88-vdW and 0.27 (30%) in RPBE. These are too few for a pass.", "A lower arrangement may exist. A fragment that is no step's reactant has seldom had such a start.", "Of 161 random states and tops on covered faces, a search twice as long from another seed found one lower by over 0.1 eV for 29 (18%), by 1.12 eV at most, and only a higher one for 25. It found one for 1 of the 2 that had none.", "In 14 random cases with no spin in the narrower cells, VASP's r²SCAN+rVV10 gave the saddles' heights over their two ends within 0.008 eV of this program's on average (1.0% of their mean size), and 0.04 eV at worst."], "outcome": "Its barrier is unknown, which doesn't show that the step is slow. DFT converged no saddle on the lowest proposed path, and gave no sound estimate of its top.", "reaction_energy_eV": {"covered": {"rev-vdW-DF2": 0.29, "r²SCAN+rVV10": 0.41, "optB88-vdW": 0.28, "RPBE": 0.2, "range": "0.21 eV, 71% of their mean size (0.13 eV without RPBE)", "signs": "agree"}, "clean": {"rev-vdW-DF2": 0.07, "r²SCAN+rVV10": -0.19, "optB88-vdW": 0.17, "RPBE": -0.06}}, "run_times": ["a search for a fragment's layers with the learned potential PET-MAD (84 atoms): 1,540 s on 16 vCPUs (AMD EPYC).", "anneals by molecular dynamics, and relaxations with a learned potential, and not DFT (77 atoms): 107 s on one shared H100.", "relaxations with a learned potential, and not DFT (77 atoms): 1 s on one shared H100.", "rev-vdW-DF2 relaxation of a slab in our DFT code, 4 runs (77 atoms): 40 to 51 s each on 16 vCPUs (AMD EPYC).", "rev-vdW-DF2 single point on a slab in our DFT code, with a search for lower electronic states, 3 runs (77 atoms): 37 to 428 s each on 16 vCPUs (AMD EPYC, Intel Xeon).", "a search for a fragment's poses with the learned potential PET-MAD (96 atoms): 801 s on 16 vCPUs (AMD EPYC).", "a search for a step's saddles with the learned potential PET-MAD (96 atoms): 1,242 s on 16 vCPUs (Intel Xeon).", "rev-vdW-DF2 search for a saddle and its ends in our DFT code, with the learned potential PET-MAD choosing the steps (96 atoms): 623 s on 16 vCPUs (AMD EPYC).", "r²SCAN+rVV10 single point on a slab in our DFT code, with a search for lower electronic states (77 atoms): 196 s on 16 vCPUs (Intel Xeon).", "optB88-vdW single point on a slab in our DFT code, with a search for lower electronic states (77 atoms): 34 s on 16 vCPUs (AMD EPYC).", "RPBE single point on a slab in our DFT code, with a search for lower electronic states (77 atoms): 24 s on 16 vCPUs (AMD EPYC).", "rev-vdW-DF2 relaxation of a held top in our DFT code, with the learned potential PET-MAD choosing the steps (96 atoms): 264 s on 16 vCPUs (Intel Xeon)."]}